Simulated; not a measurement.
{"formula": "Bi3Zn2Ta3O14", "space_group": "R-3m", "property": "spin–orbit splittings at the band edges", "method": {"name": "r²SCAN with spin–orbit coupling", "program": "dft", "known_error": "In our tests on 11 semiconductors with no atom heavier than tellurium, r²SCAN's split-off energies were typically 5% under the measured ones (in Carrier and Wei, arXiv:cond-mat/0403409), while its gaps are usually too narrow, and its spin splittings have had only one test against measurement (Sakano et al., arXiv:1205.3005)."}, "notes": ["The bands, and so the gap, were made self-consistent with spin–orbit coupling, with no atom moved.", "The crystal has an inversion, which with time reversal keeps every level twofold, so no band's spins are split.", "Coordinates of k are in the reciprocal axes of the conventional cell.", "The remaining notes are on the crystal's structure and ground state.", "With spin–orbit coupling a gap in r²SCAN is usually too narrow, so it needn't be nearer the real one than the gap without."], "structure": {"cell": {"a": 7.488, "c": 17.458}, "sites": [["Bi", "9d", 0.5, 0, 0.5], ["Zn", "3a", 0, 0, 0], ["Zn", "3b", 0, 0, 0.5], ["Ta", "9e", 0.5, 0, 0], ["O", "6c", 0, 0, 0.1066], ["O", "18h", 0.1275, 0.8725, 0.6837], ["O", "18h", 0.1476, 0.8524, 0.4451]], "relaxed_in": "r²SCAN", "starting_structure": "a calculated one from the Materials Project"}, "values": {"r²SCAN_gap_without_the_coupling_eV": 2.9, "r²SCAN_gap_with_the_coupling_eV": 2.28, "valence_top_at": "zone-boundary point k = (0, 0, 1.5)", "conduction_bottom_at": "zone-boundary point k = (0, 0, 1.5)", "valence_spin_splitting_meV": 0, "valence_spin_splitting_coefficient_α_eV_Å": 0, "conduction_spin_splitting_meV": 0, "conduction_spin_splitting_coefficient_α_eV_Å": 0}, "ground_state": {"method": "r²SCAN", "program": "dft", "energy_above_hull_meV_per_atom": 64, "magnetic_order": "none"}, "notes_on_the_results": {"notes": ["Without the coupling, neither edge is a threefold level that lies clear of the other bands, so no split-off energy is given.", "The remaining notes are on the crystal's structure and ground state.", "Without spin–orbit coupling, a wide gap in r²SCAN of an oxide of Bi is typically within about 10% of the measured edge of absorption."]}, "run_times": {"this_property": ["r²SCAN+SOC single point with band energies (22 atoms, 50 k-points, with a search for the band edges over many further k-points): 16 s on 16 vCPUs (AMD EPYC)."]}}